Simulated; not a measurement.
{"material": "amorphous Ta₆₁W₃₉ oxide", "family": "optical oxide films and glasses", "design": {"base": "Ta", "second": "W", "second_percent": 39, "third": null, "third_percent": 0, "fourth": null, "fourth_percent": 0}, "nominal_atomic_percent": {"O": 72.94, "Ta": 16.51, "W": 10.55}, "method": "One cell of this glass, which learned potentials quenched from the melt and DFT then relaxed. One cell's values scatter about the glass's. Springs kept the hot anions from pairing. So fast a quench leaves more disorder than a real glass has, and the composition may really crystallise or unmix. VASP then calculated the cells in r²SCAN+rVV10 at one k-point, without spin. A cell counts as relaxed if no force is over 0.15 eV/Å. A learned potential proposes how the ions follow a strain or a field, and directions in which it slides are pinned. That can leave one cell's modulus a fifth too high. The moduli are Voigt's averages, an upper bound. Neighbours are counted within 1.32 times the cation's usual distance to its three nearest anions, and their means are over the cations. The mean bond length averages each kind of bond's median. The formation energy is from the elements' crystals and molecules, whose runs had their own cutoff and k-meshes, with no correction. The electrons' responses are plain r²SCAN's. The spectrum is of independent electrons on a finer mesh, with the empty bands raised by HSE06's shift. Tauc's line is fitted where α is 30,000 to 200,000 per cm, and no gap is given where it ends well below the cells' lowest transitions. The index is at 633 nm, from ε∞ in a finite field, with that spectrum's dispersion.", "check_against_measurements": {"summary": "Against measurements on dense films and bulk glasses of oxides and oxynitrides, this method's mean error, and its root-mean-square error in a change, were: density 1% low and 5% (45 cases); Young's modulus 18% low and 21% (29 cases); index 1% high and 3% (34 cases); dielectric constant κ 3% low and 37% (76 cases); Tauc gap 13% low and 23% (31 cases, and 1 with no value). Over amorphous materials of all sorts, they were 1% high and 2% for 50 bond lengths, and 1% high and 13% for 53 coordination numbers. No formation energy or thermal conductivity was compared.", "properties": {"density": {"bar": "met", "least_change_taken_as_resolved": "12%"}, "Young's modulus": {"bar": "missed, with an error in a change of 21% (23% among films), against a bar of 11% and 64% for predicting no change", "least_change_taken_as_resolved": "26%"}, "refractive index": {"bar": "missed, with an error in a change of 4.1% among films, against a bar of 3.5% and 19% for predicting no change", "least_change_taken_as_resolved": "7%"}, "dielectric constant κ": {"bar": "missed, with an error in a change of 37% (45% among films), against a bar of 15% and 90% for predicting no change", "least_change_taken_as_resolved": "57%"}, "Tauc gap": {"bar": "missed, with an error in a change of 23%, against a bar of 9% and 39% for predicting no change", "least_change_taken_as_resolved": "26%"}, "mean bond length": {"bar": "missed, with an error in a change of 2.7% among films, against a bar of 2% and 22% for predicting no change", "least_change_taken_as_resolved": "4%"}, "mean coordination number": {"bar": "missed, with an error in a change of 13% (15% among films), against a bar of 10% and 69% for predicting no change", "least_change_taken_as_resolved": "17%"}}}, "atoms_in_the_cell": {"O": 70, "Ta": 16, "W": 10}, "density_g_per_cm3": 6.992, "mean_coordination": 5.423, "mean_bond_length_angstrom": 1.904, "formation_energy_ev_per_atom": -2.694, "static_dielectric_constant": 20.943, "refractive_index": 2.109, "tauc_gap_ev": 4.059, "electronic_dielectric_constant": 4.223, "hse06_gap_between_levels_at_gamma_ev": 4.183, "failures": ["It gave no elastic constants. They came out unstable, which this method's noise can cause."], "structure_from_the_learned_potential": {"cubic_cell_side_angstrom": 11.302, "positions_angstrom": {"O": [[5.892, 6.257, 4.61], [4.078, 4.854, 3.369], [1.326, 4.575, 0.582], [1.854, 11.211, 7.438], [10.271, 9.749, 10.021], [10.412, 6.927, 9.544], [0.173, 9.477, 1.9], [2.538, 8.97, 0.75], [2.738, 1.585, 3.915], [2.514, 3.833, 5.818], [8.953, 2.22, 9.832], [0.28, 4.549, 7.182], [7.106, 5.513, 10.576], [3.43, 8.954, 8.224], [3.941, 2.763, 1.708], [8.613, 0.05, 8.272], [7.832, 7.935, 5.025], [5.121, 10.413, 11.275], [5.552, 10.406, 8.573], [4.432, 1.345, 7.633], [8.801, 1.419, 4.48], [9.313, 11.049, 2.661], [2.28, 8.705, 3.442], [9.776, 4.601, 10.854], [7.012, 1.88, 6.892], [7.479, 3.187, 0.442], [7.861, 10.88, 10.807], [3.783, 7.579, 5.903], [11.095, 0.697, 9.175], [4.339, 5.086, 0.479], [0.824, 1.72, 5.686], [8.018, 8.672, 8.94], [5.024, 2.538, 4.483], [4.284, 6.789, 9.844], [1.606, 2.556, 8.306], [8.714, 3.849, 5.192], [2.429, 6.505, 2.03], [6.767, 4.098, 3.267], [8.354, 6.691, 2.955], [3.906, 3.851, 8.341], [8.8, 4.578, 8.28], [1.628, 0.31, 1.154], [11.134, 1.802, 3.08], [11.172, 3.846, 4.648], [10.538, 11.209, 6.479], [3.99, 11.151, 2.186], [7.226, 9.476, 2.999], [0.353, 7.087, 0.596], [7.751, 10.789, 5.396], [1.539, 9.001, 5.84], [11.262, 7.15, 3.274], [5.948, 6.923, 1.787], [10.313, 0.67, 0.525], [6.432, 0.833, 2.979], [0.549, 10.829, 4.08], [6.552, 3.319, 9.176], [9.777, 6.088, 5.849], [10.476, 8.76, 7.269], [5.74, 7.211, 7.592], [9.923, 2.284, 7.033], [1.771, 3.816, 3.002], [3.11, 11.159, 9.879], [9.254, 3.684, 2.417], [1.336, 5.226, 9.435], [4.968, 8.718, 3.867], [2.872, 6.087, 7.489], [6.263, 8.119, 10.756], [5.734, 4.203, 6.287], [3.877, 10.363, 5.911], [10.098, 9.0, 4.577]], "Ta": [[3.21, 10.619, 0.491], [2.072, 4.398, 7.892], [5.653, 6.394, 11.29], [6.605, 7.571, 3.497], [3.694, 10.96, 8.088], [8.516, 0.896, 6.641], [11.287, 0.164, 2.073], [2.921, 4.703, 1.702], [9.474, 0.431, 10.146], [9.764, 4.337, 6.777], [4.424, 1.538, 2.948], [0.1, 5.561, 10.805], [6.455, 9.846, 10.108], [5.467, 2.981, 7.695], [9.415, 7.185, 4.409], [0.542, 1.235, 7.567]], "W": [[1.628, 2.918, 4.587], [0.044, 9.891, 5.493], [9.778, 8.484, 8.882], [1.13, 7.915, 2.14], [4.115, 7.288, 8.104], [8.069, 3.82, 10.292], [7.772, 11.085, 3.572], [9.714, 2.953, 3.868], [3.491, 8.94, 4.895], [5.511, 4.392, 4.367]]}}, "structure_relaxed_by_dft": {"cubic_cell_side_angstrom": 11.161, "positions_angstrom": {"O": [[6.047, 6.126, 4.463], [4.064, 4.842, 3.32], [1.304, 4.43, 0.603], [1.529, 10.926, 7.073], [10.114, 9.539, 10.143], [10.274, 6.75, 9.426], [0.249, 9.415, 1.908], [2.517, 8.887, 0.623], [2.648, 1.553, 3.842], [2.441, 3.727, 5.779], [8.787, 2.158, 9.829], [0.172, 4.281, 7.23], [6.982, 5.521, 10.312], [3.359, 8.825, 8.027], [3.844, 2.691, 1.673], [8.255, 11.138, 8.336], [7.842, 7.916, 4.951], [5.061, 10.469, 10.933], [5.393, 10.409, 8.3], [4.168, 1.389, 7.361], [8.617, 1.46, 4.45], [9.352, 10.932, 2.778], [2.426, 8.592, 3.307], [9.583, 4.499, 10.773], [6.823, 1.793, 6.758], [7.188, 3.22, 0.474], [7.756, 10.669, 10.856], [3.917, 7.377, 5.767], [10.872, 0.552, 9.09], [4.365, 4.956, 0.421], [0.661, 1.764, 5.649], [7.961, 8.555, 8.759], [4.928, 2.481, 4.479], [3.971, 6.693, 9.751], [1.629, 2.369, 8.245], [8.489, 3.947, 5.106], [2.507, 6.448, 1.874], [6.663, 3.879, 3.09], [8.495, 6.672, 2.903], [3.855, 3.851, 8.3], [8.553, 4.535, 8.218], [1.669, 0.394, 1.13], [11.082, 1.883, 3.166], [10.948, 3.921, 4.65], [10.208, 11.081, 6.405], [3.988, 10.967, 2.119], [7.27, 9.369, 2.815], [0.329, 6.981, 0.601], [7.563, 10.595, 5.313], [1.684, 8.687, 5.712], [0.119, 7.081, 3.293], [5.99, 6.894, 1.641], [10.227, 0.739, 0.648], [6.379, 0.843, 2.892], [0.745, 10.724, 4.148], [6.409, 3.166, 9.063], [9.744, 6.141, 5.969], [10.654, 8.777, 7.395], [5.625, 6.941, 7.629], [9.636, 2.234, 7.04], [1.74, 3.933, 3.038], [2.937, 11.03, 9.602], [9.141, 3.604, 2.318], [1.312, 5.097, 9.356], [5.095, 8.606, 3.779], [2.65, 6.004, 7.291], [5.994, 8.129, 10.39], [5.656, 4.214, 6.219], [3.847, 10.244, 5.759], [10.199, 8.928, 4.772]], "Ta": [[3.183, 10.544, 0.369], [2.042, 4.259, 7.812], [5.523, 6.377, 11.042], [6.732, 7.469, 3.351], [3.542, 10.827, 7.818], [8.331, 0.74, 6.642], [0.098, 0.207, 2.167], [2.929, 4.614, 1.636], [9.326, 0.4, 10.201], [9.543, 4.345, 6.726], [4.375, 1.48, 2.916], [0.058, 5.425, 10.702], [6.415, 9.825, 9.79], [5.36, 2.917, 7.527], [9.482, 7.189, 4.454], [0.313, 1.295, 7.494]], "W": [[1.527, 2.874, 4.496], [0.343, 9.86, 5.655], [9.73, 8.375, 8.865], [1.201, 7.83, 2.061], [3.958, 7.119, 7.978], [7.861, 3.778, 10.18], [7.714, 10.96, 3.518], [9.525, 2.985, 3.848], [3.592, 8.754, 4.772], [5.506, 4.317, 4.266]]}}, "run_times": ["melt and quench on the learned potential PET-MAD-S 1.6 (with VASP's single points, to correct its pressure), 6 runs (96 to 100 atoms): 5,541 to 8,319 s each on 4 vCPUs (AMD EPYC, Intel Xeon).", "r²SCAN+rVV10 relaxation in VASP, 6 runs (96 to 100 atoms): 506 to 2,678 s each on 16 vCPUs (AMD EPYC).", "r²SCAN response to a field in VASP, 4 runs (96 to 100 atoms): 1,604 to 3,260 s each on 16 vCPUs (AMD EPYC, Intel Xeon).", "r²SCAN response to a field in VASP (again, by damped steps, as the Born charges had missed their sum rule), 2 runs (96 to 100 atoms): 3,127 to 8,946 s each on 16 vCPUs (AMD EPYC, Intel Xeon).", "r²SCAN+rVV10 force constants in VASP, 4 runs (96 to 100 atoms): 731 to 1,125 s each on 16 vCPUs (AMD EPYC, Intel Xeon).", "r²SCAN+rVV10 elastic constants in VASP, 5 runs (96 to 100 atoms): 639 to 2,250 s each on 16 vCPUs (AMD EPYC, Intel Xeon).", "HSE06 levels in VASP, 4 runs (96 to 100 atoms): 255 to 335 s each on 16 vCPUs (AMD EPYC, Intel Xeon).", "r²SCAN optical spectrum in VASP, 4 runs (96 to 100 atoms): 384 to 876 s each on 16 vCPUs (AMD EPYC, Intel Xeon).", "r²SCAN+rVV10 elastic constants in VASP, with no result: 1,208 s on 16 vCPUs (Intel Xeon)."]}